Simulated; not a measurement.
{"formula": "Rb3Os2Br9", "space_group": "P6_3/mmc", "property": "refractive index and optical absorption", "method": {"name": "r²SCAN+rVV10 by independent particles, moved to HSE06's gap, without excitons, local fields, phonons or spin–orbit coupling", "program": "dft"}, "notes": ["The onsets share the error of HSE06's gap. In our tests on 13 compounds of Ru, Rh or Os without moments, to which it gave under 2.3 eV, HSE06's gap was always wider than the measured one, by 0.35 eV on average."], "caution": "Some of these results are doubtful; see the notes after them.", "values": {"refractive_index_at_long_wavelengths": 2.08, "electronic_permittivity": 4.33, "refractive_index_at_589_nm": 1.94, "refractive_index_at_589_nm_by_polarisation": {"across c": 1.89, "along c": 2.03}, "birefringence_at_long_wavelengths": 0.18, "birefringence_at_589_nm": 0.134, "abbe_number": null, "onset_of_direct_absorption_at_1_per_μm_eV": 1.77, "onset_above_band_gap_eV": 0.2, "onset_of_direct_absorption_at_10_per_μm_eV": 3.23, "direct_absorption_at_589_nm_per_μm": 1.6, "efficiency_of_an_ideal_solar_cell_0.5_μm_thick_by_direct_absorption_percent": 17.4}, "structure": {"cell": {"a": 7.366, "c": 17.78}, "sites": [["Rb", "2b", 0, 0, 0.25], ["Rb", "4f", "1/3", "2/3", 0.0692], ["Os", "4f", "1/3", "2/3", 0.6747], ["Br", "6h", 0.498, -0.004, 0.25], ["Br", "12k", 0.1741, 0.3482, 0.5926]], "relaxed_in": "r²SCAN+rVV10", "starting_structure": "a calculated one from the Materials Project"}, "ground_state": {"method": "r²SCAN+rVV10", "program": "dft", "energy_above_hull_meV_per_atom": 60, "magnetic_order": "none"}, "notes_on_the_results": {"notes": ["The shift to HSE06's gap, of 0.99 eV, is probably set by d or f levels. It would then be false for the other transitions, and this spectrum far from the real one.", "Every transition is moved up by 0.99 eV, which makes the least direct gap 1.76 eV, as in HSE06. The band gap in HSE06 is 1.57 eV, and without phonons nothing is absorbed between the two.", "The transition across r²SCAN+rVV10's least direct gap, at Γ, is weak: its Kane energy 2|p|²/m is 0.01 eV, as a mean over polarisations (0.02 across c and 0.00 along c). That is summed over the 2 transitions within about 0.03 eV of the lowest. The first transition at that point whose mean Kane energy is 1 eV or more lies 1.70 eV higher.", "The polarisations' onsets lie close together: their spread, from where one reaches 1 per μm to where all do, is 0.07 eV.", "Up to 9 eV, the mean ε₂, smoothed by 0.1 eV, has 5 peaks, of which the lowest in energy and the most prominent are 1.1 at 2.0 eV, 4.5 at 3.4 eV, 3.2 at 4.8 eV and 5.9 at 6.7 eV.", "Light of 589 nm lies above the direct gap, so the index there is the real part of a complex one, which we haven't tested and which can change fast with the wavelength. The mean index doesn't rise from 656 nm to 486, where it is 2.29 and 2.16, so it has no Abbe number.", "Sunlight (AM1.5G) offers 26.4 mA/cm² above the band gap of 1.57 eV, of which a film 500 nm thick on a mirror, with no reflection at its front, absorbs 15.0 by direct transitions. With only the radiative loss of a perfect absorber with that gap, a film's efficiency would be 17.4%. That is as uncertain as the absorption near the edge.", "The shift exceeds the gap that it corrects, so the strength of the absorption near the edge is uncertain. If p, d or f levels of Os form a band edge, spin–orbit coupling mixes them, which can brighten a weak or forbidden transition, though not one that parity forbids.", "Spin–orbit coupling, which is left out, narrows the least direct gap by 0.19 eV, and may move the onsets by as much. The absorption at 589 nm could then be much stronger.", "The remaining notes are on the crystal's structure and ground state.", "At its size, the gap in r²SCAN+rVV10 is typically 20 to 40% too narrow, by our tests, and can be under half the real one."], "on_the_method": {"known_error": "In our test on pyrite, in which so large a shift was set by d levels, this method put the edge of absorption over 1 eV too high."}}, "run_times": {"this_property": ["HSE06 single point with band energies (28 atoms, 18 k-points, bands at 2 k-points): 40 s on 32 vCPUs (AMD EPYC).", "r²SCAN+rVV10 single point with independent-particle optics (28 atoms, 50 k-points, 288 bands, k·p interpolation between the k-points): 52 s on 16 vCPUs (AMD EPYC).", "r²SCAN+rVV10 single point with independent-particle optics (28 atoms, 50 k-points, 1 k-point for the optics, 64 empty bands): 26 s on 16 vCPUs (AMD EPYC).", "Together these used 42 vCPU-minutes."]}}